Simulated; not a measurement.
{"formula": "HfPt3", "space_group": "Pm-3m", "property": "electric field gradients and quadrupole couplings", "method": {"name": "r²SCAN", "program": "dft", "known_error": "These runs use's own PAW data, which differ from the ground state's."}, "notes": ["The gradients are for atoms at rest. Vzz is the tensor's principal value of largest size.", "Spin–orbit coupling is left out, which can move the gradients at and beside Hf and Pt. In our tests it moved some heavy elements' by next to nothing, and Bi's in Bi₂Se₃ by over half.", "We haven't compared a gradient at Pt with measurement, so the known error doesn't cover it."], "values": {"sites": {"Hf": {"Vzz_1e21_V_per_m2": 0.0}, "Pt": {"Vzz_1e21_V_per_m2": -9.77, "asymmetry": 0.0, "Vzz_axis": "along ⟨100⟩"}}}, "structure": {"cell": {"a": 4.007}, "sites": [["Hf", "1a", 0, 0, 0], ["Pt", "3c", 0, 0.5, 0.5]], "relaxed_in": "r²SCAN", "starting_structure": "a calculated one from the Open Quantum Materials Database"}, "ground_state": {"method": "r²SCAN", "program": "dft", "energy_above_hull_meV_per_atom": 0, "magnetic_order": "none"}, "notes_on_the_results": {"notes": ["Among the atoms of Pt, Vzz lies along 3 different directions.", "By Löwdin's projections in the DFT code, Pt's d orbitals hold 8.98 electrons, and dxy + dx²−y² − (dxz + dyz)/2 − dz² is −0.02, with z along the axis of Vzz. These counts move charge from anions to cations, so they compare only between sites with like neighbours, and to about 0.03 electron. A positive imbalance makes Vzz more positive, but uneven p orbitals, which aren't counted, often outweigh it.", "The gradient at Pt is what is left of large parts that cancel."]}, "run_times": {"this_property": ["r²SCAN single point with electric field gradients (4 atoms, 16,384 k-points): 99 s on 4 vCPUs (Intel Xeon).", "r²SCAN single point with electric field gradients on a coarser k-mesh as a check (4 atoms, 6,912 k-points): 63 s on 4 vCPUs (Intel Xeon).", "r²SCAN single point (4 atoms, 3,456 k-points): 14 s on 4 vCPUs (Intel Xeon).", "Together these used 12 vCPU-minutes."]}}